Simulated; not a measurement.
{"formula": "Ag2Nb4O11", "space_group": "Cc", "property": "surface energy and band edges", "of": {"face": "(2 0 -1)", "terminations": ["O (out of NbO5), with Ag at 0.48 Å beneath it as cut", "NbO4 (out of NbO5), with Ag at 0.35 Å beneath it as cut"]}, "method": {"name": "r²SCAN on a slab", "program": "dft"}, "notes": ["The cut shares one plane's atoms unevenly between the two sides, and a face that ends in a whole plane can have very different values.", "The cut breaks 13.1 Nb–O (1.97 to 2.63 Å) and 7.8 Ag–O (2.47 to 2.76 Å) bonds per nm², for the two new faces together.", "The slab's two sides differ, so its energy and stress are their means, and any pair of numbers is in the order of the terminations.", "The slab is bare and stoichiometric. A learned potential (PET-OMat) chose its cut.", "The remaining notes are on the crystal's structure and ground state.", "r²SCAN puts Cu's and Ag's filled d levels too high, so such a compound's gap is typically 0.8 to 1.5 eV too narrow, and can close."], "caution": "Some of these results are doubtful; see the notes after them.", "values": {"mean_surface_energy_J_per_m2": null, "ionisation_energy_eV": null, "electron_affinity_eV": null}, "structure": {"cell": {"a": 11.048, "b": 6.106, "c": 12.822, "beta": 105.65}, "sites": [["Ag", "4a", 0, 0.2367, 0], ["Ag", "4a", 0.1588, 0.261, 0.4807], ["Nb", "4a", 0.0746, 0.3765, 0.7466], ["Nb", "4a", 0.2464, 0.0732, 0.2343], ["Nb", "4a", 0.3349, 0.2384, 0.9938], ["Nb", "4a", 0.3915, 0.4244, 0.7357], ["O", "4a", -0.0094, 0.3656, 0.5728], ["O", "4a", 0.0692, 0.019, 0.7362], ["O", "4a", 0.1474, 0.3645, 0.8943], ["O", "4a", 0.1831, 0.3617, 0.231], ["O", "4a", 0.2315, 0.087, 0.0744], ["O", "4a", 0.2259, 0.2558, 0.7044], ["O", "4a", 0.3022, 0.0071, 0.3871], ["O", "4a", 0.3385, 0.4896, 0.5774], ["O", "4a", 0.4087, 0.2452, 0.2587], ["O", "4a", 0.3999, 0.4142, 0.8885], ["O", "4a", 0.4534, 0.1353, 0.7358]], "relaxed_in": "r²SCAN", "starting_structure": "a measured one from the Crystallography Open Database", "slab": {"atoms": 102, "thickness_A": 16.3, "surface_cell": {"a": 6.11, "b": 12.89, "gamma": 76.3}}}, "ground_state": {"method": "r²SCAN", "program": "dft", "energy_above_hull_meV_per_atom": 4, "magnetic_order": "none"}, "notes_on_the_results": {"notes": ["As cut, the slab has an electric field inside, from a polar cut or from charge that passes between its sides, and it wasn't relaxed. Another termination of this face needn't have one. Such a field tilts a slab's levels, and makes its energy depend on its thickness. So its figures are unreliable, and none is given as a value."], "on_the_method": {"known_error": "None applies, since it gives no value."}}, "run_times": {"this_property": ["The learned potential PET-OMat, first guess at the structure, which DFT may not use (34 atoms): 19 s on 4 vCPUs (AMD EPYC).", "The learned potential PET-OMat, screening and relaxations of candidate slabs, 7 runs: from 2.5 min (at most 128 atoms, 1 face) to 13 min (at most 128 atoms, 12 faces) on 16 vCPUs (AMD EPYC), summing to 34 min.", "r²SCAN single point, 29 runs: from 17 s (34 atoms, 40 k-points) to 14 min (170 atoms, 36 k-points, cell with vacuum) on 16 vCPUs (AMD EPYC), summing to 98 min.", "r²SCAN single point with band energies (34 atoms, 24 k-points, bands at 1 k-point): 27 s on 4 vCPUs (AMD EPYC).", "HSE06 single point with band energies (34 atoms, 24 k-points, bands at 3 k-points): 69 s on 16 vCPUs (AMD EPYC).", "Together these used 35 vCPU-hours.", "These runs were for 11 cuts of its faces together."]}}